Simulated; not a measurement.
{"formula": "Y3NiPt2Zn3", "space_group": "P-62m", "property": "surface energy and work function", "of": {"face": "(1 0 -1 0)", "terminations": ["half a plane of Zn, with Pt at 0.63 Å beneath it as cut", "half a plane of Zn, with YNiZn at 1.44 Å beneath it as cut"]}, "method": {"name": "r²SCAN on a slab", "program": "dft", "known_error": "In our r²SCAN tests, work functions were 0.2 eV too low on average and up to 0.7 (37 faces of 16 crystals), and five elements' mean surface energies within 21% of measurement; compounds' are untested."}, "notes": ["The slab has no spin, so any moment that Ni would take up at the face is left out.", "The surface stress is rough: in our test on one face of a metal, it went from 0.8 to 1.9 N/m with the mesh and the thickness.", "The cut leaves half of one plane on each side, and a face that ends in a whole plane can have very different values.", "The cut breaks 18.3 Y–Zn (3.15 to 3.24 Å), 7.3 Pt–Zn (2.82 Å), 7.3 Y–Pt (2.90 Å), 3.7 Ni–Zn (2.53 Å), 3.7 Y–Ni (2.89 Å) and 3.7 Zn–Zn (2.87 Å) bonds per nm², for the two new faces together.", "The slab's two sides differ, so its energy and stress are their means, and any pair of numbers is in the order of the terminations.", "The slab is bare and stoichiometric. A learned potential (PET-OMat) chose its cut and starting positions, from which r²SCAN relaxed it, with its middle held. A reconstruction may have been missed, and no other thickness was tried.", "The values leave out spin–orbit coupling."], "values": {"mean_surface_energy_J_per_m2": 1.34, "work_function_eV": [3.81, 3.56], "mean_tensile_surface_stress_averaged_over_directions_N_per_m": 0.3, "outer_atoms_move_out_from_slab_middle_A": [{"Zn": -0.24}, {"Zn": -0.29}]}, "structure": {"cell": {"a": 7.157, "c": 3.826}, "sites": [["Y", "3f", 0.4032, 0, 0], ["Ni", "1a", 0, 0, 0], ["Pt", "2d", "1/3", "2/3", 0.5], ["Zn", "3g", 0.7684, 0, 0.5]], "relaxed_in": "r²SCAN", "starting_structure": "a guess, made by putting other elements into another crystal's structure, and relaxing or resizing it with learned potentials", "slab": {"atoms": 54, "thickness_A": 18.6, "surface_cell": {"a": 3.83, "b": 14.31, "gamma": 90.0}}}, "ground_state": {"method": "r²SCAN", "program": "dft", "energy_above_hull_meV_per_atom": 0, "magnetic_order": "none"}, "notes_on_the_results": {"notes": ["Another cut of this face gives 1.3 J/m², as the mean of its two sides."]}, "run_times": {"this_property": ["The learned potential PET-OMat, first guess at the structure, which DFT may not use (9 atoms): 9 s on 4 vCPUs (AMD EPYC).", "The learned potential PET-OMat, screening and relaxations of candidate slabs, 3 runs (at most 112 atoms): from 29 s (1 face) to 4.0 min (10 faces) on 16 vCPUs (AMD EPYC), summing to 5.4 min.", "r²SCAN relaxation in a fixed cell, 4 runs (cell with vacuum): from 50 s (27 atoms, 36 k-points, 5 steps) to 1.9 min (54 atoms, 30 k-points, 5 steps) on 16 vCPUs (Intel Xeon), summing to 6.0 min.", "r²SCAN single point, 5 runs: from 36 s (27 atoms, 64 k-points, cell with vacuum) to 4.1 min (54 atoms, 60 k-points, cell with vacuum) on 16 vCPUs, summing to 8.9 min.", "r²SCAN single point, 3 runs (9 atoms): from 45 s (1,088 k-points) to 2.8 min (1,320 k-points) on 4 vCPUs (Intel Xeon), summing to 5.8 min.", "Together these used 5.8 vCPU-hours.", "These runs were for 4 cuts of its faces together."]}}